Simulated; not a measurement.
{"fragment": "CH2NC", "formula": "C2H2N", "face": "Mo(110)", "about": "Part of a network of reactions for the thermal atomic layer deposition of Mo on itself. The slab was cut from the crystal at rev-vdW-DF2's lattice (a = 3.149 Å), and is 6.7 Å thick, with its lowest 50% of atoms held. In rev-vdW-DF2's tests of this slab with Cl, CO and an adatom, a finer k-mesh than the energies' moved an energy of adsorption by up to 0.03 eV (1.5%), a wider cell (where the site was the same) by 0.02 eV (0.8%), and more held layers by 0.02 eV (0.9%), where the percentages are of those energies' mean size. ", "method": "Plane-wave PAW DFT. rev-vdW-DF2 made the structures and vibrations, from starts that learned potentials proposed, and r²SCAN+rVV10, optB88-vdW and RPBE are single points on those structures. optB88-vdW is close kin to rev-vdW-DF2, so their agreement shows little, and RPBE has no dispersion, so it binds large fragments too weakly. A star marks what is adsorbed. Each fragment is alone in its cell on a clean face, where a film that grows is crowded and rough. Energies are electronic, with no zero-point energy unless they say so. The slab is Mo64, with its lowest 32 atoms held, in a cell of 1.12 nm² by 22.5 Å, with a dipole correction. Its k-mesh is 2×2 shifted for structures and 3×3 for energies, which are extrapolated from a Gaussian smearing of 0.2 eV. Each energy had a search for lower electronic states. rev-vdW-DF2's also tested for a magnet, and the other methods have spin only where it found one. Free molecules and solids were relaxed in rev-vdW-DF2 too, in cells and meshes of their own, and each method has one cutoff for them and the slab. Atoms count as bonded within 1.22 times the sum of their covalent radii plus 0.1 Å, and hollows of different stacking aren't told apart. Wavenumbers are with the slab held still, so by the reduced mass the stretch of a bond to one of its atoms is too low, by up to about half where that atom is much the lighter.", "search": "The learned potential PET-MAD relaxed 112 starts, which were made by docking it at random sites. It then tried 64 changes to the lowest. Another learned potential relaxed 144 more starts. DFT relaxed 4 of the proposed structures.", "known_errors": ["Against 9 binding energies of H, O and small molecules on Ru, Rh and Ir, derived from measurements, the mean absolute error was 0.33 eV (29% of the mean size) in rev-vdW-DF2, 0.49 (43%) in r²SCAN+rVV10, 0.33 (29%) in optB88-vdW and 0.29 (25%) in RPBE. In rev-vdW-DF2, all of them were too strong. RPBE's error is mostly that of NH₃ and two alkanes, which it binds too weakly or not at all. In rev-vdW-DF2, 7 differences between them of over 0.2 eV (0.61 on average) were 25% off, and 100% had the right sign. So rev-vdW-DF2 missed our pass mark (0.2 eV and 25%, with differences under 50% off and 85% right in sign). Trends between faces are barely tested. No measured case had a halogen, a precursor or a large ligand, or was on Mo or a compound.", "A random 75 early fragments were searched again, about three times as hard and from another seed. In rev-vdW-DF2 that found a state over 0.1 eV lower (3% of a mean formation energy) in 6 of them, by at most 0.8 eV. The larger ones among them had had about 50 to 65 starts on PET-MAD, where later ones have 112."], "formation_energy_eV": {"reaction": "2 CH4(g) + NH3(g) → CH2NC* + 4.5 H2(g)", "rev-vdW-DF2": 1.84, "r²SCAN+rVV10": 2.11, "optB88-vdW": 1.88, "RPBE": 2.98, "range": "1.14 eV, 52% of their mean size (0.27 eV without RPBE)", "signs": "agree"}, "in_rev-vdW-DF2": {"bonded": "C to 4 Mo; N to 2 Mo; C to 1 Mo", "bonds_to_the_slab_Å": {"C1–Mo(s)": [2.09, 2.18, 2.23, 2.66], "N2–Mo(s)": [2.16, 2.21], "C3–Mo(s)": [2.24]}, "own_bonds_Å": {"C1–N2": 1.37, "N2–C3": 1.42, "C3–H4": 1.1, "C3–H5": 1.1}, "bader_charge_e": -1.32, "bader_charges_e": {"C1": -0.33, "N2": -1.16, "C3": 0.07, "H4": 0.04, "H5": 0.06}, "work_function_eV": {"clean": 4.84, "with_it": 4.61}, "d_band_centre_of_the_bonded_atoms_when_clean_eV": -0.21, "largest_move_of_a_slab_atom_Å": 0.26, "wavenumbers_cm-1": "152 208 277 392 424 483 584 612 875 981 1102 1222 1378 2938 3030", "poses_and_their_eV_above_it_on_the_structures_mesh": [["C to 4 Mo; N to 2 Mo; C to 1 Mo", 0.0], ["C to 3 Mo; N to 2 Mo; C to 1 Mo", 0.21], ["C to 3 Mo; N to 1 Mo; C to 2 Mo; H to 1 Mo", 0.33]], "structure_Å": "C1 0.00 0.00 1.18; N2 -1.27 0.09 1.68; C3 -2.01 -1.03 2.12; H4 -3.02 -0.77 2.48; H5 -1.48 -1.74 2.77; Mo(s) -1.21 -1.43 0.08; Mo(s) -2.02 1.35 0.09; Mo(s) 1.55 -1.19 0.10; Mo(s) 0.84 1.51 0.00"}, "run_times": ["a search for a fragment's poses with the learned potential PET-MAD (69 atoms): 280 s on 16 vCPUs (AMD EPYC).", "relaxations with a learned potential, and not DFT (69 atoms): 15 s on one shared H100.", "rev-vdW-DF2 relaxation of a slab, 5 runs (64 to 69 atoms): 29 to 388 s each on 16 vCPUs (AMD EPYC, Intel Xeon).", "rev-vdW-DF2 single point on a slab, with a search for lower electronic states, 3 runs (64 to 69 atoms): 19 to 511 s each on 16 vCPUs (AMD EPYC, Intel Xeon).", "r²SCAN+rVV10 single point on a slab, with a search for lower electronic states, 2 runs (64 to 69 atoms): 123 to 413 s each on 16 vCPUs (AMD EPYC, Intel Xeon).", "optB88-vdW single point on a slab, with a search for lower electronic states, 2 runs (64 to 69 atoms): 37 to 116 s each on 16 vCPUs (AMD EPYC, Intel Xeon).", "RPBE single point on a slab, with a search for lower electronic states, 2 runs (64 to 69 atoms): 32 to 85 s each on 16 vCPUs (AMD EPYC, Intel Xeon).", "rev-vdW-DF2 force constants of an adsorbate by finite differences in the DFT code (69 atoms): 1,145 s on 16 vCPUs (Intel Xeon)."]}